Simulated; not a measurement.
{"formula": "Y2InAlC", "space_group": "P4/mmm", "property": "plasma frequency and Fermi velocity", "method": {"name": "r²SCAN", "program": "The DFT code and BoltzTraP2 26.3.1", "known_error": "In our tests on 28 metals, its plasma frequencies missed the measured ones by 13% in the median and were mostly too high, most of all in the magnets Fe and FeSn, at 1.7 and 2.6 times the measured."}, "notes": ["BoltzTraP2 interpolated the bands from 195 irreducible k-points. The sums over the Fermi surface are at 300 K, without spin–orbit coupling. The plasma frequency is Drude's, unscreened. All electrons are taken to have one mean free path λ, which isn't calculated. Correlations that make electrons heavier are left out."], "values": {"plasma_frequency_eV": 2.77, "rms_fermi_velocity_1e5_m_per_s": 5.21, "resistivity_times_mean_free_path_1e-16_ohm_m2": 35.2, "lowest_plasma_frequency_eV": 2.75, "highest_plasma_frequency_eV": 2.77, "resistivity_times_mean_free_path_along_best_axis_1e-16_ohm_m2": 34.7, "resistivity_times_mean_free_path_along_worst_axis_1e-16_ohm_m2": 35.4}, "structure": {"cell": {"a": 5.058, "c": 3.968}, "sites": [["Y", "2e", 0, 0.5, 0.5], ["In", "1a", 0, 0, 0], ["Al", "1c", 0.5, 0.5, 0], ["C", "1d", 0.5, 0.5, 0.5]], "relaxed_in": "r²SCAN", "starting_structure": "a calculated one from the Alexandria database"}, "ground_state": {"method": "r²SCAN", "program": "dft", "energy_above_hull_meV_per_atom": 60, "magnetic_order": "none"}, "notes_on_the_results": {"notes": ["The plasma frequency is 2.77 eV in the ab plane and 2.75 along c, with a root mean square of 2.77. On their own k-mesh, these sums have 0.22 states per eV and atom at the Fermi level.", "The resistivity times λ is 35.4 × 10⁻¹⁶ Ω m² in the ab plane and 34.7 along c, with a harmonic mean of 35.2."]}, "run_times": {"this_property": ["r²SCAN single point with band energies, 3 runs (5 atoms, 432 k-points): from 10 s (bands at 80 k-points) to 15 s (bands at 195 k-points) on 4 vCPUs (AMD EPYC), summing to 36 s.", "BoltzTraP2, band interpolation and Boltzmann transport, 2 runs (5 atoms): 4 s (4 bands, 80 irreducible k-points) and 4 s (3 bands, 195 irreducible k-points) on 4 vCPUs (Intel Xeon).", "Together these used 2.9 vCPU-minutes."]}}